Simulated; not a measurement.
{"formula": "YCoGeH", "space_group": "P4/nmm", "property": "magnetocrystalline anisotropy and orbital moments", "method": {"name": "r²SCAN with spin–orbit coupling, in the projected form, by second variation, summed by tetrahedra", "program": "dft", "known_error": "On 20 ferromagnetic metals in our tests, given their measured structures and orders, it had the measured easy direction for 16 and the anisotropy constant within a factor of two for 10, but another order can reverse its sign. r²SCAN has no unique form for spins that can tilt. On 60 random magnets with small cells, in the DFT code but with smearing, older PAW data and coarser k-meshes, the spin–orbit part in its multicollinear form, which we trust less, differed from the projected form's by a median of 21%, and had the other sign for 6. In the projected form, second variation came within 10% of self-consistent runs for 56 of the 58 of those that had both."}, "notes": ["In the calculated order, spins are opposed in all of the Co–Co pairs at 2.75 Å and in none at 3.90 Å. The real crystal's pattern can be another.", "The anisotropy is for 0 K, and includes the dipolar energy. We haven't tested the orbital moments against measurements."], "caution": "The crystal's structure or ground state is in some doubt; see the notes after the results.", "structure": {"origin_choice": 2, "cell": {"a": 3.895, "c": 7.376}, "sites": [["Y", "2c", 0.25, 0.25, 0.3356], ["Co", "2a", 0.75, 0.25, 0], ["Ge", "2c", 0.25, 0.25, 0.8262], ["H", "2b", 0.75, 0.25, 0.5]], "relaxed_in": "r²SCAN", "starting_structure": "a calculated one from the Alexandria database"}, "values": {"anisotropy_constant_MJ_per_m3": -0.055, "anisotropy_energy_meV_per_magnetic_atom": -0.019, "easy_plane_at_right_angles_to": "c", "direction_is_clear_of_the_k_point_error": true, "orbital_moments_μB": {"spins along c": {"Co": 0.052}, "spins along a": {"Co": 0.051}}}, "ground_state": {"method": "r²SCAN", "program": "dft", "energy_above_hull_meV_per_atom": 0, "magnetic_order": "antiferromagnetic"}, "notes_on_the_results": {"notes": ["Spin–orbit coupling is added to the collinear state by second variation. In r²SCAN the spin moments within atomic spheres are Co ±0.87 μB.", "The spins lie in the plane at right angles to c. Along c they cost 0.0194 meV per magnetic atom more, so K = −0.055 MJ/m³, to within about 0.023 from the k-points and how they are summed.", "In meV per magnetic atom, the energy along a less that along c is made of −0.0231 from spin–orbit coupling in second variation with smearing, +0.0002 from removing the smearing and +0.0035 from the dipolar fields between the atoms (without a sample's shape). Half the change in each element's spin–orbit energy is Y +0.0047, Co −0.0154, Ge −0.0124, H +0.0000. That splits what two elements cause together equally between them, and would add up to the first part if second order were exact.", "Orbital moments are means over a site's atoms, projected on orthogonalised (Löwdin) atomic orbitals, in second variation, and positive where parallel to the atom's spin.", "The dipolar part is summed over the spin density of the run without spin–orbit coupling. It leaves out each atom's field on itself, taking an atom to be all the points that lie nearest to it. With touching spheres as the atoms, it would be +0.0027 meV per magnetic atom, in place of +0.0035.", "In its projected form, r²SCAN sees the spin density only along the direction that is being tested, so a tilt of the spins away from that direction has no exchange field.", "The finest k-mesh has 11,664 points. The directions' energies are summed on it by tetrahedra, which have no smearing but converge more slowly with the k-mesh. The density, the spin and orbital moments and the elements' shares have a Gaussian smearing of 0.1 eV. The PAW data and the cutoff, of 561 eV, are the defaults of the DFT code.", "The remaining notes are on the crystal's structure and ground state.", "DFT often gives a metal weak moments that the real one lacks, so this one's may not be real."]}, "run_times": {"this_property": ["r²SCAN single point (8 atoms, 432 k-points, spin-polarised): 70 s on 4 vCPUs (Intel Xeon).", "NumPy and SciPy, dipolar sum over the spin density: 8 s on 4 vCPUs (Intel Xeon).", "r²SCAN single point with force-theorem magnetic anisotropy, continued from the converged state, 2 runs (8 atoms, 432 k-points, spin-polarised): 5.5 min (3,456-point k-mesh for the non-self-consistent bands) and 12 min (11,664-point k-mesh for the non-self-consistent bands) on 4 vCPUs (Intel Xeon).", "Together these used 76 vCPU-minutes."]}}